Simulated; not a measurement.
{"formula": "HfTiRh4Zn2", "space_group": "P4/mmm", "property": "plasma frequency and Fermi velocity", "method": {"name": "r²SCAN", "program": "The DFT code and BoltzTraP2 26.3.1", "known_error": "In our tests on 28 metals, its plasma frequencies missed the measured ones by 13% in the median and were mostly too high, most of all in the magnets Fe and FeSn, at 1.7 and 2.6 times the measured."}, "notes": ["BoltzTraP2 interpolated the bands from 168 irreducible k-points. The sums over the Fermi surface are at 300 K, without spin–orbit coupling. The plasma frequency is Drude's, unscreened. All electrons are taken to have one mean free path λ, which isn't calculated. Correlations that make electrons heavier are left out."], "values": {"plasma_frequency_eV": 2.49, "rms_fermi_velocity_1e5_m_per_s": 5.13, "resistivity_times_mean_free_path_1e-16_ohm_m2": 43.2, "lowest_plasma_frequency_eV": 2.39, "highest_plasma_frequency_eV": 2.67, "resistivity_times_mean_free_path_along_best_axis_1e-16_ohm_m2": 37.8, "resistivity_times_mean_free_path_along_worst_axis_1e-16_ohm_m2": 46.5}, "structure": {"cell": {"a": 4.334, "c": 6.154}, "sites": [["Hf", "1a", 0, 0, 0], ["Ti", "1d", 0.5, 0.5, 0.5], ["Rh", "4i", 0, 0.5, 0.2584], ["Zn", "1b", 0, 0, 0.5], ["Zn", "1c", 0.5, 0.5, 0]], "relaxed_in": "r²SCAN", "starting_structure": "a calculated one from the Open Quantum Materials Database"}, "ground_state": {"method": "r²SCAN", "program": "dft", "energy_above_hull_meV_per_atom": 5, "magnetic_order": "none"}, "notes_on_the_results": {"notes": ["The plasma frequency is 2.39 eV in the ab plane and 2.67 along c, with a root mean square of 2.49. On their own k-mesh, these sums have 0.13 states per eV and atom at the Fermi level.", "The resistivity times λ is 46.5 × 10⁻¹⁶ Ω m² in the ab plane and 37.8 along c, with a harmonic mean of 43.2."]}, "run_times": {"this_property": ["r²SCAN single point with band energies, 2 runs (8 atoms, 392 k-points): 14 s (bands at 75 k-points) and 15 s (bands at 168 k-points) on 4 vCPUs (AMD EPYC).", "r²SCAN single point with band energies (8 atoms, 392 k-points, bands at 320 k-points): 12 s on 16 vCPUs (AMD EPYC).", "BoltzTraP2, band interpolation and Boltzmann transport, 2 runs (8 atoms, 7 bands): 7 s (75 irreducible k-points) and 7 s (168 irreducible k-points) on 4 vCPUs (AMD EPYC).", "Together these used 6.1 vCPU-minutes."]}}